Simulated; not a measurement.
{"formula": "C11H21NO4", "space_group": "P2_1", "property": "electric field gradients and quadrupole couplings", "method": {"name": "r²SCAN+rVV10", "program": "dft", "known_error": "In our tests on 74 crystals, 83 quadrupole couplings of various elements lay typically 10% from the measured ones, and within 25% four times in five, though small ones can be far off."}, "notes": ["The gradients are for atoms at rest. Vzz is the tensor's principal value of largest size. A coupling is the size of eQVzz/h, for the isotope's tabulated quadrupole moment Q (Stone, IAEA, INDC(NDS)-0833, 2021). A site's number counts its element's sites in the structure's order.", "Our tests had no ²H, and no ¹⁴N in a molecule. Where water or a CH₃, NH₃ or NH₄ group turns, a measured coupling is an average, and can be far smaller.", "The remaining notes are on the crystal's structure and ground state.", "In a crystal of molecules, the gap in r²SCAN+rVV10 was typically 35 to 45% narrower than by G₀W₀ in our tests."], "caution": "Some of these results are doubtful; see the notes after them.", "values": {"sites": {"C1": {"Vzz_1e21_V_per_m2": 0.74, "asymmetry": 0.42}, "C2": {"Vzz_1e21_V_per_m2": 0.74, "asymmetry": 0.35}, "C3": {"Vzz_1e21_V_per_m2": 5.18, "asymmetry": 0.01}, "C4": {"Vzz_1e21_V_per_m2": 2.03, "asymmetry": 1.0}, "C5": {"Vzz_1e21_V_per_m2": -0.56, "asymmetry": 0.97}, "C6": {"Vzz_1e21_V_per_m2": 0.72, "asymmetry": 0.27}, "C7": {"Vzz_1e21_V_per_m2": 3.08, "asymmetry": 0.28}, "C8": {"Vzz_1e21_V_per_m2": 3.84, "asymmetry": 0.14}, "C9": {"Vzz_1e21_V_per_m2": 3.14, "asymmetry": 0.27}, "C10": {"Vzz_1e21_V_per_m2": 3.2, "asymmetry": 0.3}, "C11": {"Vzz_1e21_V_per_m2": -0.37, "asymmetry": 0.74}, "H1": {"Vzz_1e21_V_per_m2": 2.85, "asymmetry": 0.03, "isotope": "2H", "quadrupole_coupling_size_MHz": 0.197, "highest_NQR_line_MHz": 0.149}, "H2": {"Vzz_1e21_V_per_m2": 2.86, "asymmetry": 0.03, "isotope": "2H", "quadrupole_coupling_size_MHz": 0.198, "highest_NQR_line_MHz": 0.15}, "H3": {"Vzz_1e21_V_per_m2": 2.81, "asymmetry": 0.03, "isotope": "2H", "quadrupole_coupling_size_MHz": 0.194, "highest_NQR_line_MHz": 0.147}, "H4": {"Vzz_1e21_V_per_m2": 3.33, "asymmetry": 0.17, "isotope": "2H", "quadrupole_coupling_size_MHz": 0.23, "highest_NQR_line_MHz": 0.182}, "H5": {"Vzz_1e21_V_per_m2": 2.74, "asymmetry": 0.04, "isotope": "2H", "quadrupole_coupling_size_MHz": 0.189, "highest_NQR_line_MHz": 0.144}, "H6": {"Vzz_1e21_V_per_m2": 2.75, "asymmetry": 0.02, "isotope": "2H", "quadrupole_coupling_size_MHz": 0.19, "highest_NQR_line_MHz": 0.143}, "H7": {"Vzz_1e21_V_per_m2": 2.83, "asymmetry": 0.03, "isotope": "2H", "quadrupole_coupling_size_MHz": 0.196, "highest_NQR_line_MHz": 0.149}, "H8": {"Vzz_1e21_V_per_m2": 3.42, "asymmetry": 0.16, "isotope": "2H", "quadrupole_coupling_size_MHz": 0.236, "highest_NQR_line_MHz": 0.186}, "H9": {"Vzz_1e21_V_per_m2": 2.81, "asymmetry": 0.03, "isotope": "2H", "quadrupole_coupling_size_MHz": 0.194, "highest_NQR_line_MHz": 0.147}, "H10": {"Vzz_1e21_V_per_m2": 2.74, "asymmetry": 0.05, "isotope": "2H", "quadrupole_coupling_size_MHz": 0.189, "highest_NQR_line_MHz": 0.144}, "H11": {"Vzz_1e21_V_per_m2": 2.73, "asymmetry": 0.04, "isotope": "2H", "quadrupole_coupling_size_MHz": 0.188, "highest_NQR_line_MHz": 0.143}, "H12": {"Vzz_1e21_V_per_m2": 2.67, "asymmetry": 0.07, "isotope": "2H", "quadrupole_coupling_size_MHz": 0.184, "highest_NQR_line_MHz": 0.141}, "H13": {"Vzz_1e21_V_per_m2": 2.86, "asymmetry": 0.02, "isotope": "2H", "quadrupole_coupling_size_MHz": 0.198, "highest_NQR_line_MHz": 0.149}, "H14": {"Vzz_1e21_V_per_m2": 2.73, "asymmetry": 0.02, "isotope": "2H", "quadrupole_coupling_size_MHz": 0.189, "highest_NQR_line_MHz": 0.143}, "H15": {"Vzz_1e21_V_per_m2": 2.76, "asymmetry": 0.02, "isotope": "2H", "quadrupole_coupling_size_MHz": 0.191, "highest_NQR_line_MHz": 0.144}, "H16": {"Vzz_1e21_V_per_m2": 2.75, "asymmetry": 0.02, "isotope": "2H", "quadrupole_coupling_size_MHz": 0.19, "highest_NQR_line_MHz": 0.143}, "H17": {"Vzz_1e21_V_per_m2": 2.64, "asymmetry": 0.07, "isotope": "2H", "quadrupole_coupling_size_MHz": 0.183, "highest_NQR_line_MHz": 0.14}, "H18": {"Vzz_1e21_V_per_m2": 2.75, "asymmetry": 0.04, "isotope": "2H", "quadrupole_coupling_size_MHz": 0.19, "highest_NQR_line_MHz": 0.144}, "H19": {"Vzz_1e21_V_per_m2": 2.76, "asymmetry": 0.03, "isotope": "2H", "quadrupole_coupling_size_MHz": 0.191, "highest_NQR_line_MHz": 0.144}, "H20": {"Vzz_1e21_V_per_m2": 2.62, "asymmetry": 0.06, "isotope": "2H", "quadrupole_coupling_size_MHz": 0.181, "highest_NQR_line_MHz": 0.138}, "H21": {"Vzz_1e21_V_per_m2": 2.63, "asymmetry": 0.05, "isotope": "2H", "quadrupole_coupling_size_MHz": 0.182, "highest_NQR_line_MHz": 0.138}, "O1": {"Vzz_1e21_V_per_m2": -12.6, "asymmetry": 0.78, "isotope": "17O", "quadrupole_coupling_size_MHz": 7.79, "highest_NQR_line_MHz": 2.14}, "O2": {"Vzz_1e21_V_per_m2": 16.7, "asymmetry": 0.38, "isotope": "17O", "quadrupole_coupling_size_MHz": 10.4, "highest_NQR_line_MHz": 3.02}, "O3": {"Vzz_1e21_V_per_m2": -15.7, "asymmetry": 0.99, "isotope": "17O", "quadrupole_coupling_size_MHz": 9.71, "highest_NQR_line_MHz": 2.57}, "O4": {"Vzz_1e21_V_per_m2": 16.4, "asymmetry": 0.95, "isotope": "17O", "quadrupole_coupling_size_MHz": 10.1, "highest_NQR_line_MHz": 2.7}, "N": {"Vzz_1e21_V_per_m2": -9.97, "asymmetry": 0.07, "Vzz_axis": "at 85° to its shortest bond (to C)", "isotope": "14N", "quadrupole_coupling_size_MHz": 4.93, "highest_NQR_line_MHz": 3.79}}}, "structure": {"cell": {"a": 5.638, "b": 11.832, "c": 8.924, "beta": 106.82}, "sites": [["C", "2a", 0.0144, 0, 0.106], ["C", "2a", 0.0446, 0.6819, 0.0431], ["C", "2a", 0.0519, 0.0618, 0.9656], ["C", "2a", 0.1148, 0.5155, 0.3154], ["C", "2a", 0.3151, 0.3452, 0.672], ["C", "2a", 0.3221, 0.0574, 0.9686], ["C", "2a", 0.3254, 0.4537, 0.5822], ["C", "2a", 0.3626, 0.2335, 0.4445], ["C", "2a", 0.3633, 0.3416, 0.3523], ["C", "2a", 0.3775, 0.873, 0.6563], ["C", "2a", 0.4594, 0.2519, 0.6199], ["H", "2a", 0.0182, 0.7255, 0.1443], ["H", "2a", 0.0581, 0.2269, 0.0624], ["H", "2a", 0.092, 0.915, 0.114], ["H", "2a", 0.0797, 0.1519, 0.4894], ["H", "2a", 0.103, 0.0471, 0.2126], ["H", "2a", 0.1225, 0.3192, 0.653], ["H", "2a", 0.1827, 0.4936, 0.9048], ["H", "2a", 0.1519, 0.7638, 0.7076], ["H", "2a", 0.24, 0.6837, 0.0476], ["H", "2a", 0.2077, 0.519, 0.609], ["H", "2a", 0.2521, 0.3262, 0.2324], ["H", "2a", 0.2406, 0.8698, 0.5404], ["H", "2a", 0.3538, 0.1053, 0.8721], ["H", "2a", 0.3798, 0.9699, 0.9616], ["H", "2a", 0.3929, 0.3614, 0.7972], ["H", "2a", 0.344, 0.7739, 0.3506], ["H", "2a", 0.3843, 0.9604, 0.6979], ["H", "2a", 0.4342, 0.0952, 0.078], ["H", "2a", 0.4493, 0.1724, 0.6802], ["H", "2a", 0.482, 0.1733, 0.407], ["H", "2a", 0.5166, 0.4856, 0.6169], ["O", "2a", 0.0201, 0.5985, 0.359], ["O", "2a", 0.1022, 0.4943, 0.1664], ["O", "2a", 0.1141, 0.1908, 0.4009], ["O", "2a", 0.3102, 0.7993, 0.7618], ["N", "2a", 0.2457, 0.4345, 0.4129]], "relaxed_in": "r²SCAN+rVV10", "starting_structure": "a measured one from the Crystallography Open Database"}, "ground_state": {"method": "r²SCAN+rVV10", "program": "dft", "energy_above_hull_meV_per_atom": 119, "magnetic_order": "none"}, "notes_on_the_results": {"notes": ["Among the atoms of N, Vzz lies along 2 different directions.", "By Löwdin's projections, N's p orbital along the axis of Vzz holds 1.63 electrons, and the two across it 1.17 each on average. These counts move charge from anions to cations, so they compare only between sites with like neighbours, and to about 0.03 electron. In our tests such counts followed large changes of a gradient, but not always those of about 10%.", "Where the asymmetry is near 1, Vzz's sign and axis say little.", "The remaining notes are on the crystal's structure and ground state.", "Its volume ends 6% smaller than in the measured structure from which it began. The calculation leaves out thermal and zero-point expansion."]}, "run_times": {"this_property": ["r²SCAN+rVV10 single point with electric field gradients (74 atoms, 84 k-points): 43 s on 16 vCPUs (Intel Xeon).", "r²SCAN+rVV10 single point (74 atoms, 84 k-points): 82 s on 16 vCPUs (Intel Xeon).", "Together these used 33 vCPU-minutes."]}}